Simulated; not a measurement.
{"formula": "CuCrSe2", "space_group": "R3m", "property": "lattice thermal conductivity", "of": {"temperature_K": 600}, "method": {"name": "the phonons' Boltzmann equation with three-phonon, four-phonon and isotope scattering but none by spins, and wave-like tunnelling between branches, on forces from r²SCAN", "program": "The DFT code, phono3py 4.13 and FourPhonon 1.3, with our own scripts for the force constants", "known_error": "In our tests near 300 K, some in PBEsol, crystals that were too anharmonic for this method or had imaginary modes came out at 0.3 to 4 times the measured value."}, "notes": ["The forces are those of the antiferromagnetic state that was calculated, at 0 K. Heat that the spins carry is left out, and so is their scattering of phonons. That scattering would lower the lattice's part, above all where the spins are disordered. In our test at 300 K, MnF₂, MnO and MnTe, and NiO and Fe₂O₃ with a U, came out at 0.7 to 1.4 times their measured conductivities, but Cr₂O₃ at 3.4 times.", "An element's sites are numbered in the order in which the structure lists them.", "Wavevectors q are in the reciprocal axes of the conventional cell.", "The remaining notes are on the crystal's structure and ground state.", "r²SCAN can choose the wrong magnetic order, or give one to a crystal that really has none."], "caution": "Some of these results are doubtful; see the notes after them.", "structure": {"cell": {"a": 3.725, "c": 19.067}, "sites": [["Cu", "3a", 0, 0, 0], ["Cr", "3a", 0, 0, 0.1434], ["Se", "3a", 0, 0, 0.397], ["Se", "3a", 0, 0, 0.8783]], "relaxed_in": "r²SCAN", "starting_structure": "a measured one from the Crystallography Open Database"}, "values": {"conductivity_W_per_m_K": null}, "ground_state": {"method": "r²SCAN", "program": "dft", "energy_above_hull_meV_per_atom": 37, "magnetic_order": "antiferromagnetic"}, "notes_on_the_results": {"notes": ["The conductivity isn't settled, since in displacements as large as thermal motion's at 600 K the cubic forces are 30.1% of the harmonic ones, and we trust force constants of the lattice at rest only up to 30%. The fitted force constants give no imaginary phonon.", "Its phonons' widths are on average 10.9% of their frequencies, where we trust this perturbation theory only up to 8%. The solution itself came to 1.40 W/(m K), as a mean over directions. That and the figures below may be far off, and count as no values. In our tests, crystals that were too anharmonic mostly came out at 0.4 to 0.9 times their measured conductivities, but CuI at 4 times. The force constants were fitted to the forces in 108 randomly displaced supercells, without the long-range forces of Born charges, which couldn't be calculated.", "By direction, the solution came to 1.49 W/(m K) in the plane of a and b, and 1.22 along c.", "The heat capacity is 2.14 MJ/(m³ K). In displacements as large as classical thermal motion's, the cubic forces are 30% of the harmonic ones. The strongest bonds set that figure, which says little of a loosely held atom. Over all the modes, most of which carry little heat, the phonons' widths are on average 10.9% of their frequencies. Four-phonon collisions make 21% of the scattering of those that carry the heat.", "Half of the heat is carried by phonons below 36 cm⁻¹, and nine tenths below 118, in a spectrum that reaches 297. Half is carried by free paths of over 22 nm, in modes that hold 0.38% of the heat capacity. Half is carried by phonons that are faster than 2.4 km/s, and half by those that live longer than 8.6 ps. These medians follow whichever modes still carry the heat, so more scattering can raise them.", "By frequency, in steps of 20 cm⁻¹ from zero, the shares of the heat are 20, 38, 16, 7, 4, 6, 3, 1, 1 and 1%, with 4% above 200. By branch, counted from the lowest at each wavevector, the first 6 carry 23, 38, 22, 5, 5 and 1%, and the other 6 together 6%.", "These are the 8 modes with the largest shares of the heat on this mesh of 3,969 wavevectors, each with its number of equivalent wavevectors, its frequency, speed and lifetime, and their joint share: branch 2 at q = (1/21, 0, 0), ×6, 12 cm⁻¹, 2.5 km/s, 110 ps, 7.3%; branch 3 at q = (1/21, 0, 0), ×6, 23 cm⁻¹, 4.6 km/s, 28 ps, 6.4%; branch 2 at q = (1/21, 0, 1/3), ×6, 20 cm⁻¹, 2.7 km/s, 40 ps, 3.2%; branch 2 at q = (0, 1/21, 1/3), ×6, 21 cm⁻¹, 2.7 km/s, 38 ps, 3.0%; branch 1 at q = (1/21, 0, 1/3), ×6, 19 cm⁻¹, 2.5 km/s, 40 ps, 2.8%; branch 1 at q = (1/21, 0, 0), ×6, 11 cm⁻¹, 2.4 km/s, 42 ps, 2.6%; branch 3 at q = (1/21, 0, 1/3), ×6, 36 cm⁻¹, 4.7 km/s, 9.7 ps, 2.4%; branch 3 at q = (0, 1/21, 1/3), ×6, 37 cm⁻¹, 4.7 km/s, 9.4 ps, 2.4%. The modes nearest Γ also stand for the longer waves that the mesh misses, so their shares, and those of the lowest frequencies, depend on the mesh. The four-phonon rates are sampled at random, so the lifetime and share of a mode that is scattered mostly that way can be far off.", "It would be 24% higher without four-phonon scattering, the same with one isotope of each element, and 1% lower by relaxation times, which treat every collision as resisting the flow. Tunnelling between modes gives 14% of it, or 0.19 W/(m K), which is left out of the shares of the heat above. Our own correction for the longest sound waves, which phono3py's mesh samples poorly, gives 12% of the conductivity. In grains of 100 nm, whose walls scatter every phonon, it is 1.06 W/(m K), or 76% as much. Of the heat in those grains, tunnelling aside, half is carried below 44 cm⁻¹ and nine tenths below 130, and the lowest three branches carry 77%. With the bulk crystal's tunnelling, the conductivity within such a grain is 1.12 W/(m K) along a, 1.12 along b and 0.94 along c. Tunnelling isn't calculated again for the mean values without four-phonon scattering, with one isotope of each element and in grains, but is held at 0.19 W/(m K).", "By the fitted force constants, the lowest optical mode at Γ is 78 cm⁻¹, moving the atoms mostly perpendicular to c, with 59% of its kinetic energy on Cu, 27% on Se (26% on Se2) and 14% on Cr; and the lowest mode of the waves that double the cell, at q = (0, 0, 3/2), is 40 cm⁻¹, moving the atoms mostly perpendicular to c, with 55% of its kinetic energy on Se (29% on Se1 and 26% on Se2), 26% on Cu and 20% on Cr.", "At 600 K its phonons are strongly damped. Heat then also shifts their frequencies, which is left out, and can change the value by a third or more.", "A separate calculation of its harmonic spectrum, by frozen waves, found no imaginary mode at its own wavevectors.", "The remaining notes are on the crystal's structure and ground state.", "Learned potentials relaxed some other structures of this formula and put them higher, and DFT didn't calculate them, so one may still be lower.", "Without a U, the gap in r²SCAN of a compound with moments on an open d shell can be several times too narrow."]}, "run_times": {"this_property": ["Drawing of randomly displaced supercells: 1 s on 4 vCPUs (Intel Xeon).", "r²SCAN single point, 112 runs (spin-polarised): from 31 s (24 atoms, 32 k-points) to 2.4 min (40 atoms, 72 k-points) on 16 vCPUs (AMD EPYC), summing to 1.9 h.", "PBEsol+U single point, 13 runs (8 atoms, spin-polarised): from 5 s (49 k-points, light settings) to 20 s (675 k-points) on 4 vCPUs (AMD EPYC), summing to 2.1 min.", "PBEsol+U search for the lowest filling of the orbitals, 2 runs (8 atoms, 16 k-points, spin-polarised, light settings): 3 to 7 s each on 4 vCPUs (AMD EPYC).", "PBEsol+U relaxation (8 atoms, 256 k-points, spin-polarised, 5 steps): 14 s on 16 vCPUs (AMD EPYC).", "PBEsol+U single point with band energies, 2 runs (8 atoms, 675 k-points, spin-polarised): 20 s (bands at 160 k-points) and 43 s (bands at 527 k-points) on 16 vCPUs (AMD EPYC).", "PBEsol+U single point with band energies (8 atoms, 675 k-points, bands at 18 k-points, spin-polarised): 21 s on 4 vCPUs (AMD EPYC).", "phono3py and FourPhonon, phonon Boltzmann transport with three-phonon scattering and randomly sampled four-phonon processes, after a fit of force constants to given forces (4 atoms, 3,969 three-phonon q-points): 3.1 min on 16 vCPUs (Intel Xeon).", "Together these used 31 vCPU-hours."]}}